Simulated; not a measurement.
{"title": "SiH₃CH₃(g) → SiH₂CH₃* + H*, at the two atoms of one dimer (bare Si and bare Si) on Si(001)-2×1, with one As atom just under the site", "sort": "dissociative adsorption", "process": "epitaxy on Si from the vapour, or its doping, pretreatment or contamination", "equation": "SiH₃CH₃(g) → SiH₂CH₃* + H*", "surface": "Si(001)-2×1, with one As atom just under the site: rows of dimers, eight to a cell. It is clean. The site is the two atoms of one dimer (Si and Si), which are bare. In the equation, * marks a group on the surface.", "molecules": ["methylsilane"], "series": [{"series": "dissociative adsorption, as a guest atom changes (reaction: SiH₃CH₃(g) → SiH₂CH₃* + H*; crystal: Si; face: (001)-2×1; cover of the other sites: none; at the two atoms of one dimer (bare Si and bare Si))", "what_changes": "a guest atom", "here": "with one As atom just under the site"}, {"series": "dissociative adsorption, as the reaction changes (crystal: Si; face: (001)-2×1; cover of the other sites: none; a guest atom: with one As atom just under the site; at the two atoms of one dimer (bare Si and bare Si))", "what_changes": "the reaction", "here": "SiH₃CH₃(g) → SiH₂CH₃* + H*"}], "method": {"slab": "The slab has 7 atomic layers, and was built at the bulk's r²SCAN+rVV10 lattice constants. Its lowest two layers are held, as is the underside's ending of H. The top's reconstruction and cover were chosen, and weren't tested against others. For this record DFT relaxed all but the 64 held atoms of the slab's 144 (Si₁₁₁AsH₃₂), in a periodic cell of 15.37 by 15.37 Å at 90° (2.36 nm²) that is 25 Å high.", "dft": "Plane-wave PAW DFT in our DFT code, with a cutoff of 510 eV (around which the plane waves fade out), the single k-point (0.25, 0.25), Gaussian smearing of 0.02 eV and a dipole correction. Each gas is one molecule in a box, at the same cutoff. Structures were converged on r²SCAN+rVV10's own forces, to 0.03 eV/Å unless a doubt says otherwise, by our optimiser, in which a learned potential only chooses the next point. Each energy is then a single point with a search for lower electronic states, magnetic ones included. The values in HSE06-D3(BJ), rev-vdW-DF2 and RPBE are such single points on r²SCAN+rVV10's structures, and not those methods' own minima or saddles. RPBE has no dispersion term, so can put a state that dispersion binds, as it does a large adsorbed molecule, far too high.", "search": "Paths were searched with the potential PET-MAD (PET-MAD-S 1.6, learned from r²SCAN without spin), with D3(BJ) added. From 2 choices of reacting atoms it relaxed 224 poses with the bonds half made, tried to climb from 38 of them to saddles, and drove the bonds from 20 other starts, and found 12 paths, repeats included. Some of those tries were on this slab with its other bare atoms of group IV capped by H, since the potential can let them catch the fragments. A saddle from there was only a first guess on the bare slab. 3 of the lowest paths were then tried in DFT. The record gives one that runs downhill from the gas if there is one, and otherwise the lowest, preferring those without side reactions. Each saddle has a negative curvature in DFT, and was followed down on both sides. A lower path, or another reaction altogether, may exist. Any barrier between the gas and the path's start wasn't searched for in DFT. For the product, DFT also began from a like step's form, with this step's elements put in and relaxed on a learned potential.", "zero_point_terms": "They are harmonic, from the vibrations of 14 atoms at and around the reacting bonds, with all the others held. Each is for r²SCAN+rVV10's own states, and needn't suit a method whose value is between others."}, "known_errors": ["This sort of step missed our check against measurements. Against 3 measured activation energies of hydrides' and HCl's sticking on Si(001) and Ge(001), with zero-point terms added and the lowest of our mechanisms for each, r²SCAN+rVV10 was off by 0.33 eV on average (98% of their mean size), and too low in each. On the same structures the error was 0.26 eV (77%) in HSE06-D3(BJ), 0.21 eV (62%) in rev-vdW-DF2, 0.19 eV (57%) in RPBE. An apparent activation energy of sticking is only a rough measure of the saddle's energy from the gas.", "In 94 random steps of this kind, a second search with two to four times the tries found a path more than 0.1 eV lower, or one with no barrier, in 6, where barriers averaged 1.0 eV. Six slower ones hadn't ended, and neither search can find a mechanism that wasn't among its routes.", "On our structures, mostly of non-metals, VASP's single points repeated 133 of r²SCAN+rVV10's barriers to 0.008 eV on average (1% of their mean size), and 159 reaction energies to 0.012 eV (1%). A finer k-mesh moved such values by under 0.01 eV on average (under 1%), and by 0.17 eV at most.", "Energies are electronic ones, extrapolated to no smearing, with no zero-point, thermal or entropy terms and no spin–orbit coupling. They hold for this slab and coverage, and the slab's size wasn't varied for this case."], "doubts": ["Some of these results are doubtful; see the notes after them."], "reacting_bonds": {"site_and_mechanism": "SiH₂CH₃ goes to a surface Si atom and H to the other", "bonds_to_form": ["Si145–Si11", "H150–Si12"], "bonds_to_break": ["Si145–H150"]}, "outcome": "One saddle was found on the path.", "values": [{"quantity": "barrier", "definition": "The energy of the saddle less that of the adsorbed complex. The path itself starts 0.06 eV above the latter, and no barrier between those two was calculated.", "eV": {"r²SCAN+rVV10": 0.38, "HSE06-D3(BJ)": 0.48, "rev-vdW-DF2": 0.43, "RPBE": 0.24}, "agreement": "The slab's 3 methods with dispersion span 0.10 eV, or 26% of r²SCAN+rVV10's value.", "zero_point_term_to_add_eV": {"r²SCAN+rVV10": -0.02}}, {"quantity": "saddle's energy from the gas", "definition": "The energy of the saddle less that of the reactants apart. It's negative where the saddle lies below the gas's level.", "eV": {"r²SCAN+rVV10": -0.18, "HSE06-D3(BJ)": -0.22, "rev-vdW-DF2": -0.08, "RPBE": 0.38}, "agreement": "The slab's 3 methods with dispersion agree on the sign, and span 0.14 eV, or 78% of r²SCAN+rVV10's value. RPBE, without dispersion, has the opposite sign to r²SCAN+rVV10.", "zero_point_term_to_add_eV": {"r²SCAN+rVV10": 0.01}}, {"quantity": "reverse barrier", "definition": "The energy of the saddle less that of the path's end.", "eV": {"r²SCAN+rVV10": 2.01, "HSE06-D3(BJ)": 2.02, "rev-vdW-DF2": 1.9, "RPBE": 1.82}, "agreement": "The slab's 3 methods with dispersion span 0.12 eV, or 6% of r²SCAN+rVV10's value.", "zero_point_term_to_add_eV": {"r²SCAN+rVV10": -0.04}}, {"quantity": "largest rise", "definition": "Each method's own largest rise from one state to a later one, between the reactants and the products, among the states that it calculated. In r²SCAN+rVV10 it's from the adsorbed complex to the saddle.", "eV": {"r²SCAN+rVV10": 0.38, "HSE06-D3(BJ)": 0.48, "rev-vdW-DF2": 0.43, "RPBE": 0.38}, "agreement": "The slab's 3 methods with dispersion span 0.10 eV, or 26% of r²SCAN+rVV10's value.", "zero_point_term_to_add_eV": {"r²SCAN+rVV10": -0.02}}, {"quantity": "adsorption energy", "definition": "The energy of the adsorbed complex less that of the reactants apart. It's negative where the gas binds, before it reacts. Only places near the reacting sites were searched.", "eV": {"r²SCAN+rVV10": -0.56, "HSE06-D3(BJ)": -0.7, "rev-vdW-DF2": -0.51, "RPBE": 0.14}, "agreement": "The slab's 3 methods with dispersion agree on the sign, and span 0.19 eV, or 34% of r²SCAN+rVV10's value. RPBE, without dispersion, has the opposite sign to r²SCAN+rVV10.", "zero_point_term_to_add_eV": {"r²SCAN+rVV10": 0.03}}, {"quantity": "reaction energy", "definition": "The energy of the path's end less that of the reactants apart. It's negative where the step releases energy. The product is the minimum in which this path ends, and may not be the lowest.", "eV": {"r²SCAN+rVV10": -2.19, "HSE06-D3(BJ)": -2.24, "rev-vdW-DF2": -1.98, "RPBE": -1.44}, "agreement": "The slab's 3 methods with dispersion agree on the sign, and span 0.26 eV, or 12% of r²SCAN+rVV10's value. RPBE, without dispersion, has the same sign as r²SCAN+rVV10.", "zero_point_term_to_add_eV": {"r²SCAN+rVV10": 0.05}}, {"quantity": "reaction energy to the lowest product found", "definition": "The same equation's energy, to the lowest product found, which DFT relaxed from a form that this or a like step had reached. This case's series take this value. Its route or site, before it relaxed: SiH₂CH₃ goes to a surface Si atom and H to the other. In it Si11 is bonded to Si145, Si27, Si12 and As23; Si12 is bonded to H150, Si28, Si24 and Si11; Si145 is bonded to H152, H151, C146 and Si11; H150 is bonded to Si12.", "eV": {"r²SCAN+rVV10": -2.42, "HSE06-D3(BJ)": -2.57, "rev-vdW-DF2": -2.12, "RPBE": -1.57}, "agreement": "The slab's 3 methods with dispersion agree on the sign, and span 0.45 eV, or 19% of r²SCAN+rVV10's value. RPBE, without dispersion, has the same sign as r²SCAN+rVV10."}], "rate_constants": {"about": "log₁₀ of rates in s⁻¹ over one saddle at one site, by harmonic transition-state theory. Each takes its method's energies, and r²SCAN+rVV10's quantum vibrations of the atoms that the zero-point terms cover, with those under 50 cm⁻¹ raised to that. The spread is that of the methods with dispersion. It isn't the whole error, since tunnelling, other paths, anharmonic motion and the other atoms' entropy are left out. None is given where a barrier is too low for the theory, or from a molecule that the method binds by under 3kT. They haven't been checked against measurements, and aren't rates of growth or etching.", "tables": [{"of": "From the gas over the saddle. It's for a free site and an ideal gas at 1 Torr, and holds while adsorbed molecules mostly desorb again. None is given where they would mostly fill the site.", "rates": [{"celsius": 400, "log10_per_second": {"r²SCAN+rVV10": 2.5, "HSE06-D3(BJ)": 2.7, "rev-vdW-DF2": 1.7, "RPBE": -1.8}, "spread_in_decades": 1.0}, {"celsius": 600, "log10_per_second": {"r²SCAN+rVV10": 2.3, "HSE06-D3(BJ)": 2.5, "rev-vdW-DF2": 1.7, "RPBE": -1.0}, "spread_in_decades": 0.8}, {"celsius": 800, "log10_per_second": {"r²SCAN+rVV10": 2.3, "HSE06-D3(BJ)": 2.4, "rev-vdW-DF2": 1.8, "RPBE": -0.4}, "spread_in_decades": 0.6}, {"celsius": 1000, "log10_per_second": {"r²SCAN+rVV10": 2.3, "HSE06-D3(BJ)": 2.4, "rev-vdW-DF2": 1.8, "RPBE": 0.0}, "spread_in_decades": 0.6}]}, {"of": "From the adsorbed complex over the saddle. The molecule can desorb instead, so this doesn't rank gases by how readily they react.", "rates": [{"celsius": 400, "log10_per_second": {"r²SCAN+rVV10": 9.6, "HSE06-D3(BJ)": 8.8, "rev-vdW-DF2": 9.2, "RPBE": null}, "spread_in_decades": 0.8}, {"celsius": 600, "log10_per_second": {"r²SCAN+rVV10": 10.2, "HSE06-D3(BJ)": 9.6, "rev-vdW-DF2": 9.9, "RPBE": null}, "spread_in_decades": 0.6}, {"celsius": 800, "log10_per_second": {"r²SCAN+rVV10": 10.6, "HSE06-D3(BJ)": 10.1, "rev-vdW-DF2": 10.3, "RPBE": null}, "spread_in_decades": 0.5}, {"celsius": 1000, "log10_per_second": {"r²SCAN+rVV10": 10.9, "HSE06-D3(BJ)": 10.5, "rev-vdW-DF2": 10.6, "RPBE": null}, "spread_in_decades": 0.4}]}, {"of": "Backwards from the path's end over the saddle.", "rates": [{"celsius": 400, "log10_per_second": {"r²SCAN+rVV10": -2.1, "HSE06-D3(BJ)": -2.1, "rev-vdW-DF2": -1.2, "RPBE": -0.6}, "spread_in_decades": 0.9}, {"celsius": 600, "log10_per_second": {"r²SCAN+rVV10": 1.3, "HSE06-D3(BJ)": 1.3, "rev-vdW-DF2": 2.0, "RPBE": 2.4}, "spread_in_decades": 0.7}, {"celsius": 800, "log10_per_second": {"r²SCAN+rVV10": 3.5, "HSE06-D3(BJ)": 3.4, "rev-vdW-DF2": 4.0, "RPBE": 4.4}, "spread_in_decades": 0.6}, {"celsius": 1000, "log10_per_second": {"r²SCAN+rVV10": 4.9, "HSE06-D3(BJ)": 4.9, "rev-vdW-DF2": 5.4, "RPBE": 5.7}, "spread_in_decades": 0.5}]}]}, "notes": ["HSE06-D3(BJ)'s values are less sure, since the program warned of the surface before the step, the saddle, the path's end and the adsorbed complex (dispersion reference change, gap may close).", "RPBE's values are less sure, since the program warned of the saddle and the path's end (unconfirmed state)."], "states": {"about": "All of these are r²SCAN+rVV10's, unless a key names another method. An atom's number is its place in the cell, and a bonded neighbour is any atom within about 1.3 times the sum of the covalent radii, which at a saddle can be a mere contact. Energies count from the surface before the step, with any arriving gas far away. An imaginary wavenumber is from DFT's curvature along a direction that the optimiser's model gave, so its size is a lower limit. Stiff vibrations are the harmonic ones above 1300 cm⁻¹, of the atoms around the reacting bonds alone. Bader's charges are left out where their basins were doubtful, and on a slab with covalent bonds between like atoms, where their signs can mislead. Löwdin's are on another scale, and are too positive by the electrons that their orbitals miss, as their mean shows. Atoms' moments are Hirshfeld's. A slab's gap and edges are those of the whole thin slab at its k-points, surface states and underside included, so they aren't the material's own. Those points omit Γ, so they can overstate even the slab's gap, and serve only to compare states. Where a molecule has no bound empty level, its LUMO is a state of its box. The dipole is the whole cell's, and is positive where its positive end is on top.", "in_order": [{"state": "the surface before the step", "is": "a minimum", "bonded_neighbours_Å": {"Si11": "Si12 2.37, Si27 2.41, As23 2.50", "Si12": "Si28 2.31, Si24 2.32, Si11 2.37"}, "loewdin_charges_e": {"Si11": -0.08, "Si12": 0.15, "mean of all atoms": 0.04}, "moments_muB": {"cell": 1.0, "Si12": 0.25, "Si7": 0.12, "Si15": 0.11}, "gap_eV": {"r²SCAN+rVV10": 0.23, "HSE06-D3(BJ)": 0.38}, "band_edges_from_the_vacuum_eV": {"r²SCAN+rVV10": {"highest_filled": -4.98, "lowest_empty": -4.75}, "HSE06-D3(BJ)": {"highest_filled": -4.93, "lowest_empty": -4.55}}, "dipole_e_Å": -0.38}, {"state": "the arriving gas", "is": "a molecule of SiCH₆", "lengths_Å": {"Si145–H150": 1.48}, "stiff_vibrations_per_cm": [1457, 1458, 2216, 2217, 2221, 3039, 3117, 3118], "bonded_neighbours_Å": {"Si145": "H152 1.48, H151 1.48, H150 1.48, C146 1.87", "H150": "Si145 1.48"}, "loewdin_charges_e": {"Si145": 0.74, "H150": -0.1, "mean of all atoms": 0.04}, "homo_lumo_gap_eV": {"r²SCAN+rVV10": 8.06, "HSE06-D3(BJ)": 8.33}}, {"state": "the adsorbed complex", "is": "a minimum off the path, the lowest that was found with the gas whole, which may lie at another site", "energy_eV": -0.56, "lengths_Å": {"Si145–H150": 1.61, "H150–Si12": 1.72, "Si145–Si12": 2.94}, "stiff_vibrations_per_cm": [1444, 1446, 1602, 2251, 2279, 3038, 3118, 3133], "bonded_neighbours_Å": {"Si12": "H150 1.72, Si28 2.35, Si24 2.36, Si11 2.43", "Si145": "H151 1.47, H152 1.47, H150 1.61, C146 1.85", "H150": "Si145 1.61, Si12 1.72"}, "loewdin_charges_e": {"Si12": 0.22, "Si145": 0.84, "H150": -0.09, "mean of all atoms": 0.04}, "moments_muB": {"cell": 1.0, "Si10": 0.12, "Si5": 0.11}, "gap_eV": {"r²SCAN+rVV10": 0.12, "HSE06-D3(BJ)": 0.18}, "dipole_e_Å": 0.13}, {"state": "the path's start", "is": "a minimum", "energy_eV": -0.51, "lengths_Å": {"Si145–Si11": 3.76, "H150–Si12": 1.75, "Si145–H150": 1.57}}, {"state": "the saddle", "is": "a saddle", "energy_eV": -0.18, "lengths_Å": {"Si145–Si11": 2.76, "H150–Si12": 1.59, "Si145–H150": 1.77}, "angles_deg": {"H150–Si145–Si11": 79, "Si145–H150–Si12": 119}, "imaginary_wavenumber_per_cm": 160, "stiff_vibrations_per_cm": [1432, 1450, 1746, 2137, 2209, 3019, 3094, 3132], "bonded_neighbours_Å": {"Si11": "Si27 2.38, Si12 2.39, Si145 2.76, As23 2.45", "Si12": "H150 1.59, Si28 2.35, Si24 2.36, Si11 2.39, Si145 2.89", "Si145": "H151 1.48, H152 1.50, H150 1.77, C146 1.86, Si11 2.76, Si12 2.89", "H150": "Si12 1.59, Si145 1.77"}, "loewdin_charges_e": {"Si11": -0.12, "Si12": 0.2, "Si145": 0.8, "H150": -0.05, "mean of all atoms": 0.04}, "moments_muB": {"cell": -1.0, "Si4": -0.13, "Si7": -0.13}, "gap_eV": {"r²SCAN+rVV10": 0.11, "HSE06-D3(BJ)": 0.15}, "dipole_e_Å": 0.0}, {"state": "the path's end", "is": "a minimum", "energy_eV": -2.19, "lengths_Å": {"Si145–Si11": 2.34, "H150–Si12": 1.49, "Si145–H150": 3.94}, "stiff_vibrations_per_cm": [1441, 1449, 2158, 2193, 2203, 3019, 3094, 3104], "bonded_neighbours_Å": {"Si11": "Si145 2.34, Si27 2.36, Si12 2.40, As23 2.43", "Si12": "H150 1.49, Si24 2.36, Si28 2.36, Si11 2.40", "Si145": "H151 1.49, H152 1.49, C146 1.87, Si11 2.34", "H150": "Si12 1.49"}, "loewdin_charges_e": {"Si11": 0.09, "Si12": 0.16, "Si145": 0.62, "H150": -0.04, "mean of all atoms": 0.04}, "moments_muB": {"cell": 1.0, "Si4": 0.13, "Si7": 0.11}, "gap_eV": {"r²SCAN+rVV10": 0.11, "HSE06-D3(BJ)": 0.14}, "dipole_e_Å": -0.18}]}, "structures": {"about": "Positions in Å of the reacting groups and the atoms that hold them, with the vacuum along +z. The slab is periodic in its plane, so two bonded atoms may be printed a cell apart. The minima and saddles are r²SCAN+rVV10's.", "the path's start": "Si11 8.30 7.68 15.31; Si12 10.64 7.71 14.67; As23 7.81 5.82 13.73; Si24 11.41 5.69 13.76; Si27 7.80 9.48 13.79; Si28 11.43 9.72 13.78; Si145 11.20 7.89 17.69; C146 10.44 6.40 18.46; H147 10.30 6.58 19.53; H148 9.46 6.18 18.02; H149 11.08 5.52 18.34; H150 11.50 7.56 16.19; H151 10.35 9.10 17.67; H152 12.57 8.20 18.16", "the saddle": "Si11 8.36 7.69 15.16; Si12 10.71 7.70 14.73; As23 7.81 5.79 13.71; Si24 11.42 5.67 13.76; Si27 7.79 9.53 13.77; Si28 11.43 9.73 13.78; Si145 9.84 7.72 17.49; C146 8.94 6.25 18.17; H147 9.14 6.18 19.25; H148 7.87 6.31 17.99; H149 9.32 5.33 17.71; H150 11.12 7.63 16.27; H151 9.27 9.09 17.58; H152 11.11 7.80 18.27", "the path's end": "Si11 8.48 7.71 15.02; Si12 10.88 7.69 14.95; As23 7.82 5.77 13.70; Si24 11.43 5.71 13.78; Si27 7.79 9.57 13.74; Si28 11.42 9.67 13.79; Si145 7.50 7.48 17.13; C146 5.63 7.49 17.03; H147 5.19 7.41 18.02; H148 5.27 8.41 16.56; H149 5.27 6.64 16.43; H150 11.36 7.66 16.37; H151 8.00 8.61 17.95; H152 8.00 6.20 17.71"}, "notes_on_the_results": {"doubts": ["The program warned of the electronic state or energy of the lowest product (unconfirmed state).", "The program warned of the lowest product in HSE06-D3(BJ) (dispersion reference change).", "The program warned of the electronic state or energy of the adsorbed complex (unconfirmed state)."]}, "run_times": ["relaxations with the learned potential PET-MAD and D3(BJ) (144 atoms): 66 s on 8 vCPUs (Intel Xeon).", "r²SCAN+rVV10 relaxation in our DFT code, with the learned potential PET-MAD choosing the steps, 7 runs (144 to 152 atoms): 332 to 1,019 s each on 16 vCPUs (AMD EPYC, AMD EPYC 9755, Intel Xeon, Intel Xeon Platinum 8375C).", "r²SCAN+rVV10 single point in our DFT code, with a search for lower electronic states, 10 runs (144 to 152 atoms): 237 to 1,425 s each on 16 vCPUs (AMD EPYC, AMD EPYC 9755, Intel Xeon, Intel Xeon Platinum 8375C).", "search for the step's paths with the learned potential PET-MAD and D3(BJ), 2 runs (152 to 166 atoms): 3,097 to 4,425 s each on 16 vCPUs (AMD EPYC).", "r²SCAN+rVV10 relaxation of a molecule in our DFT code, with the learned potential PET-MAD choosing the steps (8 atoms): 19 s on 8 vCPUs (AMD EPYC).", "r²SCAN+rVV10 single point of a molecule in our DFT code, with a search for lower electronic states (8 atoms): 18 s on 8 vCPUs (AMD EPYC).", "r²SCAN+rVV10 search for saddles and their ends in our DFT code, with the learned potential PET-MAD choosing the steps (152 atoms): 2,822 s on 16 vCPUs (AMD EPYC).", "rev-vdW-DF2 single point in our DFT code, with a search for lower electronic states, 2 runs (144 to 152 atoms): 157 to 263 s each on 16 vCPUs (AMD EPYC, Intel Xeon 6975P-C).", "RPBE single point in our DFT code, with a search for lower electronic states, 2 runs (144 to 152 atoms): 150 to 206 s each on 16 vCPUs (AMD EPYC, AMD EPYC 9755).", "HSE06-D3(BJ) single point in our DFT code, with a search for lower electronic states (152 atoms): 22 s on one H100.", "rev-vdW-DF2 single point of a molecule in our DFT code, with a search for lower electronic states (8 atoms): 14 s on 8 vCPUs (AMD EPYC).", "RPBE single point of a molecule in our DFT code, with a search for lower electronic states (8 atoms): 9 s on 8 vCPUs (AMD EPYC).", "HSE06-D3(BJ) single point of a molecule in our DFT code, with a search for lower electronic states (8 atoms): 14 s on 8 vCPUs (AMD EPYC).", "HSE06-D3(BJ) single point in our DFT code, with a search for lower electronic states (144 atoms): 23 s on one H200.", "rev-vdW-DF2 single points on 3 structures in our DFT code, with a search for lower electronic states (152 atoms): 633 s on 16 vCPUs (AMD EPYC).", "RPBE single points on 3 structures in our DFT code, with a search for lower electronic states (152 atoms): 829 s on 16 vCPUs (AMD EPYC).", "HSE06-D3(BJ) single points on 3 structures in our DFT code, with a search for lower electronic states (152 atoms): 72 s on one H200.", "r²SCAN+rVV10 force constants by finite differences in our DFT code, 4 runs (144 to 152 atoms): 1,179 to 3,508 s each on 16 vCPUs (AMD EPYC, Intel Xeon).", "r²SCAN+rVV10 force constants by finite differences in our DFT code (8 atoms): 98 s on 8 vCPUs (AMD EPYC)."]}